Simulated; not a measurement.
{"formula": "La2CoAgGa", "space_group": "P2_1/m", "property": "orbital make-up of the electronic states", "method": {"name": "r²SCAN, with Löwdin's projections of the states", "program": "our DFT code", "known_error": "In our tests on 61 crystals, our DFT code and VASP agreed within 0.05 eV on a centre and 1 point on a share nine times in ten, but another choice of orbitals often changes a share by 10 to 60% of itself, and typically moves a centre by 0.1 eV, or by 0.3 for an early metal's d and 0.7 for a metal's p."}, "notes": ["Our DFT code projects the states on free atoms' orbitals, made orthogonal by Löwdin's method, and our own script averages over energy, so counts and shares are approximate.", "A shell's centre is the mean energy of the middle 80% of its filled states, over all its element's atoms, and its marks are the means around their 10% and 90% points. Its count includes its share of the bonds, so a formally empty shell has one too.", "Energies are from the Fermi level, and states are counted down to −12 eV, or −17 for La 5d, Ga 4s and Ga 4p. A shell may have gaps between its marks, so its centre is a mean and needn't be a level. Weight in a distant band can pull a mark far out, and the centre too.", "Densities of states are of both spins, and are converged to about 5%, except beside narrow peaks and in dips. Those at the Fermi level are averaged over about 0.1 eV, so beside a steep edge they take in its tail.", "The rest of the states lies in shells that aren't named, such as most elements' outer s, or in no orbital, as between the atoms. Most metals' empty p shells aren't projected on, so their neighbours' counts and shares take in part of that weight.", "The d shell of La is wide enough to take in part of the neighbours' states, so its weight in the filled states and at the Fermi level can be too high.", "The f shell of La is empty in the free atom, so its count is mixed in from other states, and its weight in the filled states and at the Fermi level depends much on the projection.", "The remaining notes are on the crystal's structure and ground state.", "r²SCAN puts the magnetic metals Cr, Fe and Co too low in energy beside many of their compounds, so one that has been made can seem unstable, most of all where that element is among its competing phases.", "r²SCAN can give a metal moments that are too large, or that the real one lacks, and can choose the wrong order."], "values": {"filled_shells": {"La 5d": {"electrons_per_atom": 2.2, "centre_eV": -1.83, "lower_mark_eV": -5.0, "upper_mark_eV": -0.3}, "La 4f": {"electrons_per_atom": 0.2, "centre_eV": -1.46, "lower_mark_eV": -4.1, "upper_mark_eV": -0.2}, "Co 3d": {"electrons_per_atom": 7.8, "centre_eV": -2.1, "lower_mark_eV": -3.4, "upper_mark_eV": -0.8}, "Ag 4d": {"electrons_per_atom": 9.7, "centre_eV": -5.08, "lower_mark_eV": -5.4, "upper_mark_eV": -4.6}, "Ga 4s": {"electrons_per_atom": 1.3, "centre_eV": -6.24, "lower_mark_eV": -7.2, "upper_mark_eV": -2.2}, "Ga 4p": {"electrons_per_atom": 2.3, "centre_eV": -1.91, "lower_mark_eV": -4.6, "upper_mark_eV": -0.3}}, "states_at_the_fermi_level_per_eV_per_atom": 0.76, "mean_states_per_eV_per_atom_in_ranges_from_the_fermi_level": {"−1.5 to 0 eV": 0.84, "−0.3 to 0 eV": 0.73, "0 to 0.3 eV": 0.77, "0 to 1.5 eV": 0.92}, "shares_at_the_fermi_level_percent": {"La 5d": 46, "Ga 4p": 20, "Co 3d": 15, "La 4f": 5, "Ag 4d": 2, "Ga 4s": 1, "the rest": 12}, "states_at_the_fermi_level_per_eV_per_atom_of_its_element": {"La 5d": 0.87, "La 4f": 0.099, "Co 3d": 0.56, "Ag 4d": 0.06, "Ga 4s": 0.03, "Ga 4p": 0.76}}, "structure": {"cell": {"a": 7.43, "b": 4.563, "c": 7.957, "beta": 114.93}, "sites": [["La", "2e", 0.1725, 0.25, 0.3671], ["La", "2e", 0.2723, 0.25, 0.9238], ["Co", "2e", 0.9425, 0.25, 0.9602], ["Ag", "2e", 0.6277, 0.25, 0.3402], ["Ga", "2e", 0.5963, 0.25, 0.7388]], "relaxed_in": "r²SCAN", "starting_structure": "a calculated one from the Alexandria database"}, "ground_state": {"method": "r²SCAN", "program": "our DFT code", "energy_above_hull_meV_per_atom": 89, "magnetic_order": "ferromagnetic"}, "notes_on_the_results": {"notes": ["Within 1.5 eV of the Fermi level the density of states, per eV and atom and averaged over about 0.1 eV, is highest (1.14) at +0.75 eV. Within 1.5 eV of the Fermi level it is lowest (0.67) at +0.35 eV."]}, "run_times": {"this_property": ["Our DFT code, r²SCAN single point with density of states (10 atoms, 240 k-points, 1,350-point k-mesh for the density of states, spin-polarised): 2.3 min on 16 vCPUs (AMD EPYC)."]}}